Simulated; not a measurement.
{"formula": "Ba6Co5O15", "space_group": "P1", "property": "band gap", "method": {"name": "HSE06, without phonons or spin–orbit coupling", "program": "dft", "known_error": "In our tests on 44 magnetic insulators of 3d metals, HSE06 missed the measured gap, mostly an edge of absorption, by 0.7 eV on average, and was usually too wide."}, "notes": ["Excitations within a partly filled d shell can absorb light far below this gap.", "The remaining notes are on the crystal's structure and ground state.", "r²SCAN+U can choose the wrong magnetic order, or give one to a crystal that really has none.", "With a U, an order of the d orbitals can distort a crystal far more than it really does."], "caution": "Some of these results are doubtful; see the notes after them.", "structure": {"cell": {"a": 7.148, "b": 7.154, "c": 7.165, "alpha": 88.57, "beta": 88.53, "gamma": 88.76}, "sites": [["Ba", "1a", 0, 0, 0], ["Ba", "1a", 0.1383, 0.5275, 0.828], ["Ba", "1a", 0.3252, 0.3468, 0.3227], ["Ba", "1a", 0.5048, 0.8163, 0.1841], ["Ba", "1a", 0.6724, 0.6724, 0.6533], ["Ba", "1a", 0.8539, 0.1763, 0.4682], ["Co", "1a", 0.0972, 0.7712, 0.4217], ["Co", "1a", 0.2932, 0.9701, 0.6183], ["Co", "1a", 0.494, 0.1763, 0.8335], ["Co", "1a", 0.7093, 0.3776, 0.0349], ["Co", "1a", 0.906, 0.5767, 0.2283], ["O", "1a", 0.0049, 0.5337, 0.4723], ["O", "1a", 0.0444, 0.8758, 0.6607], ["O", "1a", 0.1493, 0.6756, 0.1796], ["O", "1a", 0.1985, 0.0025, 0.3643], ["O", "1a", 0.2399, 0.2092, 0.6886], ["O", "1a", 0.332, 0.7164, 0.5279], ["O", "1a", 0.3769, 0.9314, 0.8645], ["O", "1a", 0.4608, 0.4182, 0.9513], ["O", "1a", 0.5334, 0.0404, 0.5674], ["O", "1a", 0.636, 0.1382, 0.0897], ["O", "1a", 0.6656, 0.4721, 0.2833], ["O", "1a", 0.7547, 0.302, 0.7925], ["O", "1a", 0.7977, 0.6291, 0.9906], ["O", "1a", 0.8598, 0.8204, 0.3293], ["O", "1a", 0.9627, 0.3383, 0.1267]], "relaxed_in": "r²SCAN+U (U = 2.3 eV on Co)", "starting_structure": "a guess, made by putting other elements into another crystal's structure, and relaxing or resizing it with learned potentials"}, "values": {"band_gap_eV": 2.56, "gap_type": "direct", "valence_top_at": "Γ", "conduction_bottom_at": "Γ", "least_direct_gap_eV": 2.56, "sizes_of_the_largest_moments_within_atomic_spheres_μB": {"Co": 2.98, "O": 0.23}}, "ground_state": {"method": "r²SCAN+U", "program": "dft", "energy_above_hull_meV_per_atom": 0, "band_gap_eV": 1.36, "magnetic_order": "ferrimagnetic", "kind_of_order_is_decided_in_this_method": false}, "notes_on_the_results": {"notes": ["Both edges belong to the minority spin.", "HSE06's state is the lower of two that were found with the d or f orbitals filled differently, by 19 meV per atom.", "The remaining notes are on the crystal's structure and ground state.", "The crystal's structure is within 0.1 Å of space group C2.", "The crystal's relaxation began in space group R32 with 26 atoms in the primitive cell, and didn't keep that symmetry.", "The magnetic order is undecided, since the lowest states are too close to rank with confidence.", "The gap depends on the order: in r²SCAN+U and on the same k-points, another state, with opposed spins and no net moment, has a gap that is 0.05 eV wider."]}, "run_times": {"this_property": ["HSE06 single point with band energies, 2 runs (26 atoms, 3×3×3 k-mesh, bands at 8 k-points, spin-polarised): 4.0 to 4.3 min each on 16 vCPUs (AMD EPYC).", "PBEsol+U single point, 2 runs (26 atoms, 8 k-points, spin-polarised): 12 to 41 s each on 4 vCPUs (AMD EPYC).", "PBEsol+U search for the lowest filling of the orbitals (26 atoms, 8 k-points, spin-polarised, light settings): 6.6 min on 4 vCPUs (AMD EPYC).", "Together these used 2.7 vCPU-hours."]}}